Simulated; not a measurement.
{"series": "Knocking Pd, kicked with any ligands of its own, off Pd, along the normal", "what_changes": "the face and its ending, and with them the slab", "about": "These values are gathered from the members' own records, and the series may have further members that aren't given here. A pair of members is compared in the methods that have both. The methods disagree on it if two put it in opposite orders, each by more than any stated margin, and it's otherwise too close to tell if one is within that margin. Signs are counted likewise. A percentage is null where the mean size is within the margin. Agreement between methods doesn't show that they're right.", "quantities": [{"quantity": "the least kick that takes it off, in eV", "methods_and_checks": ["Molecular dynamics in r²SCAN in VASP, on few k-points, with each threshold found to within 3%. Where surfaces are compared, each has one site, chosen for its few bonds to the host, and beside a foreign atom if any is. It needn't be the easiest site. A group's atoms all get the same velocity, and the threshold for a recoil of just one of them could be quite different. A sample was searched again in other functionals. Three thresholds in r²SCAN were checked against electron-beam damage. A threshold's largest part is the energy to free an atom, which was checked by 24 elements' cohesive energies, without zero-point or spin–orbit terms. In r²SCAN those are a mean of 0.36 eV (6%) off, and the differences between elements 0.51 eV (25%), of which 94% have the right sign. The three thresholds meet the marks that were set beforehand, but those differences miss theirs, of 20%, so a comparison between elemental solids is rough."], "members": [{"member": "bare Pd(100): Pd from atom 64, with 8 bonds to Pd", "note": "Its own record lists doubts.", "r²SCAN": 5.23}, {"member": "bare Pd(110): Pd from atom 56, with 7 bonds to Pd", "note": "Its own record lists doubts.", "r²SCAN": 4.89}, {"member": "bare Pd(111): Pd from atom 48, with 9 bonds to Pd", "note": "Its own record lists doubts.", "r²SCAN": 5.49}]}, {"quantity": "the frozen removal energy, in eV", "methods_and_checks": ["In VASP, on few k-points. The energy to take the kicked atoms far away with every atom frozen, theirs and the slab's, as single points on the r²SCAN structure. The slab and the free atoms are each neutral, and each the lowest that a few starting spins led to. The other methods start from r²SCAN's electronic states, and only rVV10 has long-range dispersion. Nothing relaxes, so it's more than a desorption energy. It can't be measured."], "members": [{"member": "bare Pd(100): Pd from atom 64, with 8 bonds to Pd", "note": "Its own record lists doubts.", "r²SCAN": 4.87, "r²SCAN+rVV10": 5.25, "PBEsol": 5.29, "RPBE": 3.6}, {"member": "bare Pd(110): Pd from atom 56, with 7 bonds to Pd", "note": "Its own record lists doubts.", "r²SCAN": 4.57, "r²SCAN+rVV10": 4.93, "PBEsol": 4.92, "RPBE": 3.3}, {"member": "bare Pd(111): Pd from atom 48, with 9 bonds to Pd", "note": "Its own record lists doubts.", "r²SCAN": 5.22, "r²SCAN+rVV10": 5.61, "PBEsol": 5.69, "RPBE": 3.88}], "agreement": {"margin": 0.1, "all methods": {"on_each_member's_sign": {"agree": 3, "disagree": 0}, "on_each_pair's_order": {"agree": 3, "disagree": 0}}, "r²SCAN+rVV10 against r²SCAN": {"on_each_member's_sign": {"agree": 3, "disagree": 0}, "on_each_pair's_order": {"agree": 3, "disagree": 0}, "mean_difference": 0.377, "mean_absolute_difference_as_percent_of_the_mean_size": 7.7, "mean_absolute_difference_in_changes_between_members_as_percent_of_their_mean_size": 4.6}, "PBEsol against r²SCAN": {"on_each_member's_sign": {"agree": 3, "disagree": 0}, "on_each_pair's_order": {"agree": 3, "disagree": 0}, "mean_difference": 0.413, "mean_absolute_difference_as_percent_of_the_mean_size": 8.5, "mean_absolute_difference_in_changes_between_members_as_percent_of_their_mean_size": 18.5}, "RPBE against r²SCAN": {"on_each_member's_sign": {"agree": 3, "disagree": 0}, "on_each_pair's_order": {"agree": 3, "disagree": 0}, "mean_difference": -1.29, "mean_absolute_difference_as_percent_of_the_mean_size": 26.5, "mean_absolute_difference_in_changes_between_members_as_percent_of_their_mean_size": 10.8}}}]}